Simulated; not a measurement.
{"formula": "Rh2MnSn", "space_group": "I4/mmm", "property": "relaxed structure and ground state", "method": {"name": "AM05", "program": "VASP 6.6.1", "in_general": "The crystal is relaxed with density functional theory in VASP, a plane-wave PAW code, using AM05, a GGA functional, with spin. DFT starts from a learned potential's guess (PET-MAD or PET-OMat) where that lies near the starting structure, and from the starting structure too where the guess goes far. A few collinear magnetic orders are tried wherever a moment survives, and the relaxation keeps the starting symmetry unless such an order lowers it. All this is at 0 K, for perfectly ordered crystals, without zero-point energy, spin–orbit coupling, a Hubbard U or long-range dispersion forces. VASP gives the energies, forces and stresses, and our own optimiser moves the atoms and the cell, with the stress corrected for the finite cutoff."}, "structure": {"cell": {"a": 4.148, "c": 6.874}, "sites": [["Rh", "4d", 0, 0.5, 0.25], ["Mn", "2a", 0, 0, 0], ["Sn", "2b", 0, 0, 0.5]], "relaxed_in": "AM05", "starting_structure": "a measured one from the Crystallography Open Database", "before_relaxation": {"space_group": "Fm-3m", "cell": {"a": 6.242}, "sites": [["Rh", "8c", 0.25, 0.25, 0.25], ["Mn", "4a", 0, 0, 0], ["Sn", "4b", 0.5, 0.5, 0.5]]}}, "values": {"volume_Å3_per_atom": 14.78, "density_g_per_cm3": 10.66, "formation_energy_eV_per_atom": -0.407, "band_gap_eV": 0.0, "magnetic_order": "antiferromagnetic", "net_spin_moment_μB_per_formula_unit": 0.0, "largest_atomic_spin_moment_μB": 3.62}, "measured": ["The calculation began from the structure of COD 1539535 (Suits, Solid State Communications 18, 423, 1976)."], "notes_on_the_results": {"notes": ["Relaxed Rh₂MnSn: space group I4/mmm, 4 atoms in the primitive cell, 14.78 Å³ per atom, 10.66 g/cm³", "The crystal began in space group Fm-3m with 4 atoms in the primitive cell, and lost some of that symmetry.", "Neighbours: Rh has 4 Mn at 2.69 Å, 4 Sn at 2.69 Å and 4 Rh at 2.93 Å [cuboctahedron]. Mn has 8 Rh at 2.69 Å and 4 Sn at 2.93 Å [cuboctahedron]. Sn has 8 Rh at 2.69 Å and 4 Mn at 2.93 Å [cuboctahedron].", "Formation energy: −0.407 eV per atom, from fcc Rh (space group Fm-3m), fcc Mn (space group Fm-3m, not its usual form) and grey Sn (space group Fd-3m).", "Magnetism: antiferromagnetic, with no net moment. Spins are parallel out to 4.15 Å, and opposed in all of the Mn–Mn pairs at 4.52 Å and in none at 5.87 Å. The spins form alternating (001) layers, 3.4 Å apart. In the usual cubic axes of the undistorted crystal, they are (100) layers. The moments within atomic spheres, whose radii are about 0.4 of each atom's shortest bond and so grow with it, are Mn ±3.62 μB.", "This is the lowest state found from six collinear starts. On the structure to which parallel spins first relaxed, rougher runs with fewer k-points give the states these energies in meV per Mn, by the share of Mn–Mn pairs that are opposed: parallel, 0; 1/4 at 4.38 Å and half at 6.20 Å, +37; this order (2/3 at 4.38 Å and none at 6.20 Å), +48; 2/3 at 4.38 Å and 1/3 at 6.20 Å, +52. With each relaxed and with the full k-points, this state lies 53 meV per Mn below parallel spins. The list leaves out further states, from +61 up.", "This order ends lower than in the list, after a relaxation that strains the crystal by up to 10.4%.", "Parallel spins gain 17.0 meV per Mn by a distortion that changes the crystal's symmetry, to which an opposed order led, and the comparison allows for that.", "Band gap (AM05): none, so it is a metal. Its electrons could fill whole bands, but these overlap the next by at least 1.06 eV. The density of states at the Fermi level, averaged over about 0.1 eV, is 0.22 per eV per atom."]}, "run_times": {"this_calculation": ["VASP, AM05 single point, 10 runs (spin-polarised): from 18 s (4 atoms, 7×7×7 k-mesh, light settings) to 3.4 min (8 atoms, 384 k-points) on 16 vCPUs, summing to 10 min.", "VASP, AM05 single point, 2 runs (16 atoms, 128 k-points, spin-polarised, light settings): 85 s to 5.8 min each on 32 vCPUs.", "The learned potential PET-OMat, finite-difference Hessian to precondition DFT's relaxation, 7 runs: from 10 s to 13 s (both of those: 8 atoms) on 4 vCPUs (AMD EPYC), summing to 80 s.", "VASP, AM05 relaxation, 7 runs (spin-polarised): from 78 s (4 atoms, 7×7×7 k-mesh, 3 steps) to 5.6 min (8 atoms, 245 k-points, 6 steps) on 16 vCPUs (AMD EPYC), summing to 28 min.", "VASP, AM05 single point with band energies (8 atoms, 384 k-points, bands at 123 k-points, spin-polarised): 7.8 min on 16 vCPUs (AMD EPYC).", "Together these used 16 vCPU-hours."]}}